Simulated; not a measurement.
{"formula": "MgGaVO4", "space_group": "P4_122", "property": "electric field gradients and quadrupole couplings", "method": {"name": "r²SCAN+U (U = 1 eV on V)", "program": "dft", "known_error": "In our tests on 74 crystals, none a known magnet or with a U, 83 quadrupole couplings lay typically 10% from the measured ones, but small ones can be far off, and in four salts with nearly degenerate d orbitals Fe's Mössbauer splittings were mostly 1.6 to 3 times too large."}, "notes": ["The gradients are for atoms at rest. Vzz is the tensor's principal value of largest size. A coupling is the size of eQVzz/h, for the isotope's tabulated quadrupole moment Q (Stone, IAEA, INDC(NDS)-0833, 2021). A site's number counts its element's sites in the structure's order.", "The gradients are those of the magnetic state, whose order, uneven filling of the orbitals or slight distortion can give a site a gradient or an asymmetry that the structure's symmetry forbids. Where it makes a site's atoms differ, the largest is given. An NQR line leaves out the hyperfine field of that order, which would split it.", "The remaining notes are on the crystal's structure and ground state.", "In our tests on oxides, the gap in r²SCAN with a U missed measured ones by 0.5 eV on average, and was about as often too wide as too narrow.", "r²SCAN+U can choose the wrong magnetic order, or give one to a crystal that really has none."], "caution": "Some of these results are doubtful; see the notes after them.", "values": {"sites": {"Mg": {"Vzz_1e21_V_per_m2": 0.36, "asymmetry": 0.08, "isotope": "25Mg", "quadrupole_coupling_size_MHz": 1.75, "highest_NQR_line_MHz": 0.525}, "Ga": {"Vzz_1e21_V_per_m2": 1.47, "asymmetry": 0.93, "Vzz_axis": "at 83° to its shortest bond (to O)", "isotope": "69Ga", "quadrupole_coupling_size_MHz": 6.06, "highest_NQR_line_MHz": 3.44}, "V": {"Vzz_1e21_V_per_m2": -7.04, "asymmetry": 0.79, "isotope": "51V", "quadrupole_coupling_size_MHz": 8.85, "highest_NQR_line_MHz": 1.77}, "O1": {"Vzz_1e21_V_per_m2": 6.99, "asymmetry": 0.17, "isotope": "17O", "quadrupole_coupling_size_MHz": 4.33, "highest_NQR_line_MHz": 1.29}, "O2": {"Vzz_1e21_V_per_m2": 6.22, "asymmetry": 0.36, "isotope": "17O", "quadrupole_coupling_size_MHz": 3.85, "highest_NQR_line_MHz": 1.13}}}, "structure": {"cell": {"a": 5.863, "c": 8.391}, "sites": [["Mg", "4a", 0, 0.2485, 0], ["Ga", "4c", 0.2486, 0.2486, 0.375], ["V", "4b", 0.5, 0.2501, 0], ["O", "8d", 0.0127, 0.2567, 0.7522], ["O", "8d", 0.2555, 0.4904, 0.9956]], "relaxed_in": "r²SCAN+U (U = 1 eV on V)", "starting_structure": "a calculated one from the Open Quantum Materials Database"}, "ground_state": {"method": "r²SCAN+U", "program": "dft", "energy_above_hull_meV_per_atom": 0, "magnetic_order": "antiferromagnetic"}, "notes_on_the_results": {"notes": ["By Löwdin's projections, Ga's p orbital along the axis of Vzz holds 0.43 electrons, and the two across it 0.44 each on average. These counts move charge from anions to cations, so they compare only between sites with like neighbours, and to about 0.03 electron. In our tests an imbalance of under 0.2 electron followed the gradient poorly.", "Where the asymmetry is near 1, Vzz's sign and axis say little.", "The remaining notes are on the crystal's structure and ground state.", "The electrons with a U may settle in several states, and this is the lowest that a search found in this cell."]}, "run_times": {"this_property": ["r²SCAN+U single point with electric field gradients (28 atoms, 150 k-points, spin-polarised): 51 s on 16 vCPUs (AMD EPYC).", "r²SCAN+U single point (28 atoms, 150 k-points, spin-polarised): 58 s on 16 vCPUs (AMD EPYC).", "Together these used 29 vCPU-minutes."]}}